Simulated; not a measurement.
{"formula": "Ba3Lu2O7", "space_group": "I4/mmm", "property": "lattice thermal conductivity", "of": {"temperature_K": 300}, "method": {"name": "harmonic phonons by finite displacements in r²SCAN", "program": "Our DFT code for the forces and phonopy 4.13 for the interpolation, with our own scripts for the force constants and sums", "known_error": "In our tests of r²SCAN, 11 of 136 crystals with a measured structure had an imaginary mode, and in 7 crystals whose lowest mode was at 20i to 73i cm⁻¹, VASP's lay within 9 cm⁻¹ of it."}, "notes": ["The electrons are smeared by 0.15 eV, which weakens any anomaly that comes from the Fermi surface.", "The k-points can move a metal's low modes far: in our tests a denser mesh raised one by half in one metal, and made a large imaginary one real in another.", "The spectrum is that of this magnetic state, and weak moments that the real metal lacks could hide an instability.", "Wavevectors q are in the reciprocal axes of the conventional cell.", "The remaining notes are on the crystal's structure and ground state.", "Without a U, r²SCAN can turn an insulating oxide or halide with moments into a metal.", "r²SCAN can give a metal moments that are too large, or that the real one lacks, and can choose the wrong order."], "caution": "Some of these results are doubtful; see the notes after them.", "structure": {"cell": {"a": 4.283, "c": 21.842}, "sites": [["Ba", "2a", 0, 0, 0], ["Ba", "4e", 0, 0, 0.1843], ["Lu", "4e", 0, 0, 0.4019], ["O", "2b", 0, 0, 0.5], ["O", "4e", 0, 0, 0.3031], ["O", "8g", 0, 0.5, 0.0976]], "relaxed_in": "r²SCAN", "starting_structure": "a calculated one from the Alexandria database"}, "values": {"conductivity_W_per_m_K": null}, "ground_state": {"method": "r²SCAN", "program": "our DFT code", "energy_above_hull_meV_per_atom": 71, "magnetic_order": "ferromagnetic", "kind_of_order_is_decided_in_this_method": false}, "notes_on_the_results": {"notes": ["No conductivity was calculated, since the Boltzmann equation needs every phonon to be real.", "There are imaginary modes at 1 of the 4 wavevectors that were calculated. The lowest calculated mode is 56i cm⁻¹ at q = (1/2, 1/2, 0). It has 89% of its kinetic energy on O and 11% on Ba. O moves furthest. So in r²SCAN the crystal would distort at 0 K, but that functional can invent such a mode in a magnetic metal. In our test it gave a stable ferromagnet (hcp Co) a mode of about 250i cm⁻¹ in two codes, where PBEsol has a real one at 266 cm⁻¹.", "The remaining notes are on the crystal's structure and ground state.", "The magnetic order is undecided, since the lowest states are too close to rank with confidence.", "Its largest moments lie on anions, and r²SCAN could have missed a gap that needs a distortion, or an order of the orbitals or charges."]}, "run_times": {"this_property": ["Our DFT code, r²SCAN single point, 58 runs (spin-polarised): from 21 s (12 atoms, 800 k-points) to 3.6 min (24 atoms, 400 k-points) on 16 vCPUs, summing to 2.0 h.", "phonopy, phonon spectrum and thermal properties from given force constants (12 atoms): 2 s on 4 vCPUs (AMD EPYC).", "phonopy, phonon density of states from given force constants (12 atoms): 2 s on 4 vCPUs (AMD EPYC).", "Together these used 32 vCPU-hours."]}}